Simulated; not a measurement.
{"formula": "ZnVSiO5", "space_group": "P-1", "property": "band gap and magnetic moments under pressure", "method": {"name": "r²SCAN+U (U = 1 eV on V), from cells of slightly less and more volume with the shape and atoms relaxed, at 0 K", "program": "dft", "known_error": "In our tests of r²SCAN on nine mostly stiff crystals without moments, the gap's dE/d ln V was on average 1.0 eV from the measured one and its dE/dP 7 meV per GPa, though a soft crystal's error per GPa can be many times that, and those tests say nothing of a magnet's slopes."}, "notes": ["The remaining notes are on the crystal's structure and ground state.", "r²SCAN+U can choose the wrong magnetic order, or give one to a crystal that really has none.", "A U can give moments to a compound with one d electron that really has none, as it does the metal SrVO₃, and VO₂, whose ions really pair."], "caution": "The crystal's structure or ground state is in some doubt; see the notes after the results.", "structure": {"cell": {"a": 5.139, "b": 5.46, "c": 7.087, "alpha": 106.6, "beta": 107.04, "gamma": 101.23}, "sites": [["Zn", "2i", 0.274, 0.6627, 0.2733], ["V", "1a", 0, 0, 0], ["V", "1b", 0, 0, 0.5], ["Si", "2i", 0.3154, 0.6461, 0.7571], ["O", "2i", 0.0818, 0.6514, 0.8727], ["O", "2i", 0.1026, 0.955, 0.2715], ["O", "2i", 0.2389, 0.7682, 0.5719], ["O", "2i", 0.3379, 0.3415, 0.6667], ["O", "2i", 0.3653, 0.1888, 0.0675]], "relaxed_in": "r²SCAN+U (U = 1 eV on V)", "starting_structure": "a calculated one from the Alexandria database"}, "values": {"gap_slope_with_pressure_meV_per_GPa": -14.1, "gap_slope_with_log_volume_eV": 1.82, "least_direct_gap_slope_with_log_volume_eV": 1.12, "log_moment_slope_with_log_volume": 0.47, "hydrostatic_bulk_modulus_GPa": 129}, "ground_state": {"method": "r²SCAN+U", "program": "dft", "energy_above_hull_meV_per_atom": 46, "band_gap_eV": 1.24, "magnetic_order": "ferromagnetic", "kind_of_order_is_decided_in_this_method": false}, "notes_on_the_results": {"notes": ["With 2% less and more volume (steps of 0.02 in ln V), and the shape and atoms relaxed, in the same magnetic order, the pressure changes by +2.68 and −2.47 GPa, which is a bulk modulus of 129 GPa. Each 1% of volume changes a by 0.21%, b by 0.35% and c by 0.46%, and the angles too.", "The r²SCAN+U gap changes by −36 meV when squeezed and by +37 meV when stretched, so dE/d ln V is 1.82 eV and dE/dP is −14.1 meV per GPa.", "The least direct gap changes by −22 meV when squeezed and by +23 meV when stretched, so its dE/d ln V is 1.12 eV and its dE/dP is −8.7 meV per GPa.", "The integral of the spin density's size, which is 0.16 μB per atom, changes by −0.89% when squeezed and by +0.98% when stretched, so d ln m/d ln V is 0.47. The net moment doesn't change.", "The remaining notes are on the crystal's structure and ground state.", "The magnetic order is undecided, since the lowest states are too close to rank with confidence.", "The gap depends on the order: in r²SCAN+U and on the same k-points, another state, with opposed spins and no net moment, has a gap that is 0.11 eV wider."]}, "run_times": {"this_property": ["r²SCAN+U relaxation in a fixed cell, 9 runs (16 atoms, 240 k-points, spin-polarised): from 35 s (2 steps) to 92 s (6 steps) on 16 vCPUs (AMD EPYC), summing to 9.8 min.", "r²SCAN+U single point with band energies, 3 runs (16 atoms, 240 k-points, spin-polarised): from 24 s (bands at 97 k-points) to 29 s (bands at 111 k-points) on 16 vCPUs (AMD EPYC), summing to 81 s.", "Together these used 3.0 vCPU-hours."]}}